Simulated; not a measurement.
{"formula": "AgAu3", "space_group": "I4/mmm", "property": "Mössbauer parameters", "of": {"nucleus": "197Au"}, "method": {"name": "r²SCAN", "program": "dft", "known_error": "Those of linear gold(I) were 11 to 38% too small, and those of square-planar gold(III) up to 1.9 mm/s off, most of all where the measured one is near zero."}, "notes": ["Spin–orbit coupling is left out, which can move the gradients at and beside Au. In our tests it moved some heavy elements' by next to nothing, and Bi's in Bi₂Se₃ by over half."], "structure": {"cell": {"a": 4.102, "c": 8.299}, "sites": [["Ag", "2a", 0, 0, 0], ["Au", "2b", 0, 0, 0.5], ["Au", "4d", 0, 0.5, 0.25]], "relaxed_in": "r²SCAN", "starting_structure": "a calculated one from the Alexandria database"}, "values": {"sites": {"Au1": {"isomer_shift_mm_per_s": null, "quadrupole_splitting_mm_per_s": -0.48, "Vzz_1e21_V_per_m2": -4.48, "asymmetry": 0, "Vzz_axis": "along c"}, "Au2": {"isomer_shift_mm_per_s": null, "quadrupole_splitting_mm_per_s": 0.3, "Vzz_1e21_V_per_m2": 2.86, "asymmetry": 0, "Vzz_axis": "along c"}}}, "ground_state": {"method": "r²SCAN", "program": "dft", "energy_above_hull_meV_per_atom": 0, "magnetic_order": "none"}, "notes_on_the_results": {"notes": ["The parameters are for atoms at rest. Velocities are for the γ ray of 77.3 keV. The splitting has the sign of eQVzz, for the ground level's tabulated quadrupole moment Q of +547 mb (Stone, IAEA, INDC(NDS)-0833, 2021). A site's number counts its element's sites in the structure's order.", "At Au1 the isomer shift comes out as −0.18 mm/s.", "At Au2 the isomer shift comes out as −0.17 mm/s.", "By Löwdin's projections in the DFT code, Au1's d orbitals hold 9.80 electrons, and dxy + dx²−y² − (dxz + dyz)/2 − dz² is +0.01, with z along the axis of Vzz; Au2's d orbitals hold 9.78 electrons, and dxy + dx²−y² − (dxz + dyz)/2 − dz² is −0.01, with z along the axis of Vzz. These counts move charge from anions to cations, so they compare only between sites with like neighbours, and to about 0.03 electron. A positive imbalance makes Vzz more positive, but uneven p orbitals, which aren't counted, often outweigh it.", "The isomer shift is against a source in Pt, from the density at the nucleus by a straight line that is fitted to the measured shifts of 12 sites. It misses those by nearly a fifth of their range, so the shift isn't given as a value."]}, "run_times": {"this_property": ["r²SCAN single point with electric field gradients (4 atoms, 16,000 k-points): 57 s on 4 vCPUs (Intel Xeon).", "r²SCAN single point with electric field gradients on a coarser k-mesh as a check (4 atoms, 5,488 k-points): 32 s on 4 vCPUs (Intel Xeon).", "r²SCAN single point (4 atoms, 3,200 k-points): 19 s on 4 vCPUs (AMD EPYC).", "Together these used 7.2 vCPU-minutes."]}}